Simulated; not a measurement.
{"formula": "Cs3UI6", "space_group": "P4_2/m", "property": "electric field gradients and quadrupole couplings", "method": {"name": "r²SCAN+U (U = 1 eV on uranium)", "program": "dft", "known_error": "In our tests on 74 crystals, none a known magnet or with a U, 83 quadrupole couplings lay typically 10% from the measured ones, but small ones can be far off, and in four salts with nearly degenerate d orbitals Fe's Mössbauer splittings were mostly 1.6 to 3 times too large."}, "notes": ["The gradients are for atoms at rest. Vzz is the tensor's principal value of largest size. A coupling is the size of eQVzz/h, for the isotope's tabulated quadrupole moment Q (Stone, IAEA, INDC(NDS)-0833, 2021). A site's number counts its element's sites in the structure's order.", "Spin–orbit coupling is left out, which can move the gradients at and beside U and I. In our tests it moved some heavy elements' by next to nothing, and Bi's in Bi₂Se₃ by over half.", "The gradients are those of the magnetic state, whose order, uneven filling of the orbitals or slight distortion can give a site a gradient or an asymmetry that the structure's symmetry forbids. Where it makes a site's atoms differ, the largest is given. An NQR line leaves out the hyperfine field of that order, which would split it.", "The remaining notes are on the crystal's structure and ground state.", "The ground state's moments on uranium are the spins alone, without the orbital moments that spin–orbit coupling brings. The real moments on uranium, and their order, may be quite different, or they may vanish.", "In our tests on UO₂, CeO₂ and CeF₃, the gap in r²SCAN+U was about 1 to 3 eV too narrow (against the measured gaps in Chen and Kaltsoyannis, J. Phys. Chem. C 126, 11426, 2022; Lukens et al., Chemical Science, 2023; and Itoh et al., Journal of Luminescence, 2009).", "With spin–orbit coupling a gap in r²SCAN+U is usually too narrow, so it needn't be nearer the real one than the gap without.", "r²SCAN+U can choose the wrong magnetic order, or give one to a crystal that really has none."], "caution": "The crystal's structure or ground state is in some doubt; see the notes after the results.", "values": {"sites": {"Cs1": {"Vzz_1e21_V_per_m2": 3.61, "asymmetry": 0.62, "isotope": "133Cs", "quadrupole_coupling_size_MHz": 0.299, "highest_NQR_line_MHz": 0.061}, "Cs2": {"Vzz_1e21_V_per_m2": -2.13, "asymmetry": 0.51, "isotope": "133Cs", "quadrupole_coupling_size_MHz": 0.177, "highest_NQR_line_MHz": 0.037}, "U": {"Vzz_1e21_V_per_m2": null}, "I1": {"Vzz_1e21_V_per_m2": 11.1, "asymmetry": 0.46, "Vzz_axis": "at right angles to c (towards a neighbouring U)", "isotope": "127I", "quadrupole_coupling_size_MHz": 185, "highest_NQR_line_MHz": 53.3}, "I2": {"Vzz_1e21_V_per_m2": 9.76, "asymmetry": 0.56, "Vzz_axis": "towards a neighbouring U", "isotope": "127I", "quadrupole_coupling_size_MHz": 162, "highest_NQR_line_MHz": 46.2}}}, "structure": {"cell": {"a": 10.693, "c": 8.806}, "sites": [["Cs", "2a", 0, 0, 0], ["Cs", "4j", 0.412, 0.2321, 0], ["U", "2c", 0, 0.5, 0], ["I", "4j", 0.2847, 0.5713, 0], ["I", "8k", 0.0616, 0.2994, 0.2517]], "relaxed_in": "r²SCAN+U (U = 1 eV on uranium)", "starting_structure": "a guess, made by putting other elements into another crystal's structure, and relaxing or resizing it with learned potentials"}, "ground_state": {"method": "r²SCAN+U", "program": "dft", "energy_above_hull_meV_per_atom": 0, "magnetic_order": "ferromagnetic", "kind_of_order_is_decided_in_this_method": false}, "notes_on_the_results": {"notes": ["In 10²¹ V/m², Vzz comes out as −3.89 (asymmetry 0.37) at U. That isn't given as a value, since the f shell may be partly filled, and this calculation can't be relied on for which of its orbitals are filled.", "By Löwdin's projections, I1's p orbital along the axis of Vzz holds 1.71 electrons, and the two across it 1.83 each on average; I2's p orbital along the axis of Vzz holds 1.72 electrons, and the two across it 1.81 each on average. These counts move charge from anions to cations, so they compare only between sites with like neighbours, and to about 0.03 electron. In our tests an imbalance of under 0.2 electron followed the gradient poorly.", "The remaining notes are on the crystal's structure and ground state.", "The magnetic order is undecided, since the lowest states are too close to rank with confidence. The spins lie 8.7 Å or more apart and hardly couple, so they would be paramagnetic at all but the lowest temperatures.", "The gap depends on the order: in r²SCAN+U and on the same k-points, another state, with opposed spins and no net moment, has a gap that is 0.11 eV wider.", "The electrons with a U may settle in several states, and this is the lowest that a search found in this cell.", "The ground state's band edges weren't searched for again with spin–orbit coupling, so its gap with that may be too wide."]}, "run_times": {"this_property": ["r²SCAN+U single point with electric field gradients (20 atoms, 54 k-points, spin-polarised): 2.1 min on 16 vCPUs (Intel Xeon).", "r²SCAN+U single point (20 atoms, 54 k-points, spin-polarised): 2.0 min on 16 vCPUs (Intel Xeon).", "Together these used 66 vCPU-minutes."]}}